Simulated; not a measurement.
{"formula": "La2RhGa3", "space_group": "Fmmm", "property": "Bader charges", "method": {"name": "r²SCAN, with Bader's analysis of the density", "program": "our DFT code", "known_error": "In our tests on over 100 crystals, our DFT code's and VASP's mean charges of an element differed by 0.01 e in the median, and by about 0.3 e at most, in perchlorates, where our DFT code's match a calculation with all the electrons."}, "notes": ["Sites are numbered by element in the order of the structure's list, and are given only where an element's atoms differ by 0.05 e or more.", "A Bader charge is not an oxidation state: in a salt it's usually smaller, and in an alloy it also counts how the atoms share the space.", "Our own script averages the atoms' charges, and gives any maximum of the density on a bond between two like atoms of a non-metal or metalloid to those atoms.", "Electrons between the atoms, as in an electride, count as an atom's unless the density has a maximum there."], "structure": {"cell": {"a": 8.456, "b": 8.776, "c": 15.057}, "sites": [["La", "8f", 0.25, 0.25, 0.25], ["La", "8g", 0.2305, 0, 0], ["Rh", "8i", 0, 0, 0.1643], ["Ga", "8i", 0, 0, 0.3314], ["Ga", "16m", 0, 0.2531, 0.0845]], "relaxed_in": "r²SCAN", "starting_structure": "a calculated one from the Alexandria database"}, "values": {"mean_charges_e": {"La": 1.49, "Rh": -1.21, "Ga": -0.59}, "charges_of_unlike_sites_e": {"La1": 1.52, "La2": 1.46}, "mean_basin_volumes_Å3": {"La": 23.2, "Rh": 25.6, "Ga": 22.6}}, "ground_state": {"method": "r²SCAN", "program": "our DFT code", "energy_above_hull_meV_per_atom": 77, "magnetic_order": "none"}, "run_times": {"this_property": ["Our DFT code, r²SCAN single point with Bader charges (12 atoms, 360 k-points): 31 s on 16 vCPUs (Intel Xeon)."]}}